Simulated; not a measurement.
{"formula": "ZrFe2P2", "space_group": "P-3m1", "property": "magnetic ground state among collinear orders", "method": {"name": "r²SCAN", "program": "dft", "known_error": "On metals of V to Ni other than oxides and halides in our tests, it told rightly whether a magnet has a net moment or is an antiferromagnet in 82 of 96, made strong magnets' net moments 14% too large on average, and gave moments to 13 of 22 that have no magnetic order. Its competing phases and elements may have used any of our builds. Put on one zero, their energies agreed within 0.13 meV per atom in nine of ten, but about one magnetic run in fifty ended in another state."}, "notes": ["The moments are spins alone, and a site's is that within a sphere whose radius is about 0.4 of its atom's shortest bond.", "r²SCAN puts the magnetic metals Cr, Fe and Co too low in energy beside many of their compounds, so one that has been made can seem unstable, most of all where that element is among its competing phases.", "Plain r²SCAN's moments in the antiferromagnetic metals that we tested were about right where the measured ones are large, but 1 to 2 μB too high where those are about 2 μB or less. Plain r²SCAN also gives moments, small or large, to many metals that have no magnetic order."], "caution": "Some of these results are doubtful; see the notes after them.", "structure": {"cell": {"a": 3.761, "c": 6.033}, "sites": [["Zr", "1a", 0, 0, 0], ["Fe", "2d", "1/3", "2/3", 0.3551], ["P", "2d", "1/3", "2/3", 0.7324]], "relaxed_in": "r²SCAN", "starting_structure": "a guess, made by putting other elements into a known structure and scaling its cell"}, "values": {"magnetic_order": "antiferromagnetic", "kind_of_order_is_decided_in_this_method": true, "net_moment_μB_per_formula_unit": 0.0, "site_moments_μB": {"Fe": [2.01, -2.01]}, "list_of_orders": [{"order": "the ground state's order (spins opposed in 2/3 of the Fe–Fe pairs at 2.71 Å, none at 4.60 Å and 1/3 at 4.87 Å)", "energy_meV_per_magnetic_atom": -59}, {"order": "spins opposed in 2/3 of the Fe–Fe pairs at 2.71 Å, 1/3 at 4.60 Å and 1/3 at 4.87 Å", "energy_meV_per_magnetic_atom": -53}, {"order": "spins opposed in 2/3 of the Fe–Fe pairs at 2.71 Å, none at 4.60 Å and 2/3 at 4.87 Å", "energy_meV_per_magnetic_atom": -51}, {"order": "spins opposed in 1/3 of the Fe–Fe pairs at 2.71 Å, all at 4.60 Å and 1/3 at 4.87 Å", "energy_meV_per_magnetic_atom": -29}, {"order": "spins opposed in all of the Fe–Fe pairs at 2.71 Å, all at 4.60 Å and none at 4.87 Å", "energy_meV_per_magnetic_atom": -6.0}, {"order": "parallel spins (1.5 μB on Fe)", "energy_meV_per_magnetic_atom": 0}]}, "ground_state": {"method": "r²SCAN", "program": "dft", "energy_above_hull_meV_per_atom": 55}, "notes_on_the_results": {"notes": ["By their coarse meshes of k-points, the list's energies can be several meV off.", "Another structure of this formula, one from OQMD in space group I4/mmm, lies 9 meV per atom below the crystal.", "Spins are opposed in 2/3 of the Fe–Fe pairs at 2.79 Å and in 2/3 at 3.76 Å. The spins form (101) layers 1.1 to 1.8 Å apart, two up and two down.", "This is the lowest state found from 15 collinear starts. The list's distances and energies, per Fe, are from rougher runs with fewer k-points, on the structure relaxed from parallel spins. With the two compared states relaxed and with the full k-points, this state lies 65 meV per Fe below parallel spins. The list leaves out further states, from −19.1 up.", "In its magnetic order, a distortion strains the crystal by up to 0.4%, which is averaged out in the structure that is given."]}}